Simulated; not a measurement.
{"material": "amorphous SiO₂/largely crystalline HfO₂ with an oxide layer of 50% La and 50% Zr, at 3.6×10¹⁴ cations/cm²", "family": "thinner and thicker dipole layers between amorphous silica and largely crystalline hafnia", "design": {"dopant": "La", "codopant": "Zr", "share": 50, "cations": 4}, "added_cations_1e14_per_cm2": {"La": 1.81, "Zr": 1.81}, "method": "Learned potentials made this structure. NEP89 quenched the two films, and PET-MAD relaxed them, and then, with every mass set to 25 u, melted the middle of the stack at 5000 K, held it at 3200 K for 4.5 ps, cooled it to 1400 K in 9 ps and then to 100 K, and relaxed it. r²SCAN at 500 eV (PAW, Γ point, dipole correction) then relaxed it for up to 12 steps, towards 0.12 eV/Å. Atoms tagged 0 stayed where the potentials put them, and those tagged 2 moved as one body. The undoped stacks' and crystalline oxides' values were calculated beforehand in the DFT code, with the same PAW files. A threshold shift is the vacuum step of a blank, which is the same stack with a layer of HfO₂, less this stack's. The blank's layer has as many cations as this one. What HSE06 adds to the blank is taken from a blank with eight. No cell was tested for whether bonds still join the silica to the hafnia.", "check_against_measurements": "At this dose the method failed its check. With La, Al and Y, mean shifts from the blank were 0.165 V off, where predicting no shift gives 0.166, though the three came out in the measured order. From the stack with no layer, which wasn't the check's zero, they were 0.05 V off. The measured values were interpolated or scaled from other doses, and the other elements and quantities are unchecked at this one. Measured with La alone, in other stacks: −55 mV for each 10¹⁴/cm² (Suarez-Segovia et al., IEEE Electron Device Letters), and −0.35 V from a cap of unknown dose (Sato et al., VLSI Symposium 2008). No measured shift was compared for Zr.", "limits": "There is no silicon channel, gate metal or fixed charge, and the layer was put at the interface by hand. The potentials have no explicit long-range electrostatics. PET-MAD's energies favour large dipoles more than r²SCAN's do, so it probably exaggerates differences between layers. The slab's free faces can set its gap. The melt's height is fixed by an assumed volume for each oxide, which the added thickness mostly repeats.", "note": "This is one small glass. Its step scatters from glass to glass by 0.6 to 1.2 V, depending on the layer, so only the mean of many is a prediction. A state's shares are as the DFT code divides it among the atoms, and another division would give other shares.", "zero_of_the_shifts": "The blank only adds HfO₂ to HfO₂, which should shift nothing, yet its vacuum step lies 0.21 ± 0.05 V from that of the stack with no layer, for an unknown cause. So the zero of these shifts is unsure by about that much, and those from the blank were mostly more negative than the measured ones.", "threshold_shift_of_all_cells_V": {"mean": -0.257, "standard_error": 0.071, "cells": 127, "mean_from_the_stack_with_no_layer": -0.046}, "r2SCAN": {"vacuum_step_hafnia_less_silica_eV": -1.265, "slab_gap_eV": 4.352, "highest_filled_state_shares": {"O": 0.93, "Si": 0.01, "Hf": 0.04, "La": 0.02, "Zr": 0.0}, "lowest_empty_state_shares": {"O": 0.4, "Si": 0.0, "Hf": 0.59, "La": 0.0, "Zr": 0.0}, "threshold_shift_V": 0.145, "largest_force_left_eV_per_angstrom": 0.085, "dopants": {"La": {"effective_coordination_number": 3.68, "oxygen_bond_angstrom": 2.32, "share_of_its_oxygens_on_Si": 0.44, "share_of_its_oxygens_on_Hf": 0.67}, "Zr": {"effective_coordination_number": 4.41, "oxygen_bond_angstrom": 2.038, "share_of_its_oxygens_on_Si": 0.38, "share_of_its_oxygens_on_Hf": 0.62}}, "Si_O_Si_bridges": 45, "oxygens_on_one_Si": 6, "O_O_bonds": 0}, "HSE06_on_that_structure": {"vacuum_step_hafnia_less_silica_eV": -1.366, "slab_gap_eV": 5.374}, "structure_from_the_learned_potentials": {"cell_angstrom": [10.5, 10.5, 28.0], "elements": "O O O O Si O O Si O O O Si O O Si O O Si O O O O O O O O O O Si O Si O Si O O Si O Si O O O O Si O Si O O Si O O Si Si Si O O Si O O O O O Si Si O Si Si O Si Si Si O O O O O O O O O O O Hf Hf O Hf Hf O O O O O O O O O O O O O Hf O Hf O Hf O O O Hf O O O O Hf O O O O O Hf O Hf O Hf Hf Hf Hf Hf Hf Hf Hf O O O Hf Hf O O Hf O O O Hf O Hf O O O La O O Zr Zr O La O", "tags": "10111101010011110011001101001001100010001001010101010111000000010100100111211111222121211122212122222212121112221111221211211111212212222222111211111111111", "positions_angstrom": [[0.964, 1.826, 10.058], [8.316, 8.392, 5.558], [4.893, 5.985, 13.663], [1.605, 0.275, 12.499], [0.751, 3.238, 10.744], [9.195, 5.1, 12.768], [6.318, 6.711, 5.379], [3.846, 3.624, 10.393], [1.421, 1.264, 5.633], [6.07, 0.317, 10.846], [6.534, 1.057, 6.058], [5.37, 5.598, 6.071], [4.017, 9.648, 10.253], [4.368, 4.8, 9.396], [8.735, 8.914, 11.589], [0.492, 3.194, 12.364], [9.181, 1.003, 5.699], [1.27, 0.757, 8.93], [5.74, 9.213, 13.29], [6.187, 1.317, 13.274], [0.269, 9.429, 5.834], [5.67, 9.144, 5.866], [8.249, 7.534, 12.287], [3.253, 7.377, 9.253], [2.613, 5.385, 7.674], [6.772, 5.456, 11.787], [7.86, 4.992, 8.235], [8.038, 2.604, 7.416], [5.202, 5.695, 12.081], [3.978, 0.631, 5.834], [2.709, 4.539, 6.29], [8.904, 6.063, 10.265], [3.608, 8.129, 10.653], [3.137, 3.019, 6.587], [5.168, 0.045, 8.131], [8.206, 8.943, 8.458], [1.312, 9.919, 9.839], [0.126, 0.5, 6.217], [1.202, 4.577, 5.697], [2.591, 0.856, 8.003], [2.232, 3.893, 10.527], [9.595, 8.329, 7.879], [6.825, 8.054, 6.14], [4.661, 7.051, 11.319], [2.78, 1.459, 6.502], [4.266, 2.046, 9.993], [8.992, 4.563, 5.896], [8.299, 6.01, 11.781], [10.44, 6.802, 5.905], [4.471, 4.218, 11.819], [10.389, 5.257, 6.378], [1.289, 9.598, 11.465], [3.793, 6.082, 8.515], [10.316, 8.993, 11.747], [9.895, 3.8, 10.049], [6.431, 10.485, 12.446], [3.939, 5.173, 5.402], [8.042, 10.459, 7.892], [7.034, 8.044, 7.769], [0.086, 0.824, 7.829], [4.993, 6.322, 7.471], [9.786, 8.22, 6.264], [7.77, 4.099, 6.886], [8.226, 8.928, 10.046], [9.235, 4.966, 9.105], [4.873, 0.444, 9.747], [6.305, 4.276, 6.227], [5.329, 0.082, 6.508], [10.44, 4.342, 13.462], [7.97, 1.132, 6.781], [10.423, 5.112, 8.013], [2.331, 8.316, 11.62], [3.405, 3.616, 15.07], [9.839, 3.675, 18.873], [5.686, 7.202, 22.567], [9.781, 7.224, 18.915], [4.612, 3.697, 18.983], [4.71, 2.068, 17.026], [4.622, 0.104, 18.825], [4.859, 8.758, 16.77], [8.449, 1.951, 20.804], [1.729, 8.948, 22.193], [4.315, 0.199, 21.094], [7.4, 1.774, 16.758], [9.563, 3.701, 21.094], [5.919, 5.418, 18.542], [5.727, 5.446, 20.611], [10.172, 3.532, 14.833], [9.53, 5.536, 16.92], [7.092, 7.074, 18.378], [8.128, 7.197, 22.619], [2.876, 0.199, 22.618], [3.2, 5.449, 20.805], [3.335, 0.419, 15.189], [0.436, 7.201, 22.565], [1.836, 3.83, 18.64], [5.686, 3.698, 22.569], [0.479, 8.947, 20.608], [2.877, 3.698, 22.621], [1.728, 5.448, 22.193], [8.128, 0.198, 22.617], [6.981, 8.948, 22.194], [1.78, 7.083, 18.656], [1.729, 1.946, 22.193], [4.642, 5.42, 17.0], [0.477, 5.449, 20.607], [9.847, 0.194, 19.0], [0.751, 8.94, 18.49], [4.586, 7.266, 18.954], [3.2, 1.95, 20.805], [8.451, 8.948, 20.804], [8.448, 5.45, 20.803], [8.511, 7.398, 16.988], [7.155, 0.3, 18.866], [2.252, 8.96, 17.067], [7.168, 7.152, 15.443], [8.127, 3.7, 22.621], [5.727, 1.941, 20.611], [3.311, 7.232, 17.299], [0.476, 1.94, 20.609], [3.312, 3.709, 17.273], [2.132, 2.007, 16.922], [6.98, 1.947, 22.195], [5.997, 9.013, 18.47], [3.303, 0.238, 17.16], [0.481, 5.459, 18.442], [0.726, 2.002, 18.485], [8.778, 3.577, 16.546], [4.314, 3.7, 21.097], [6.111, 2.045, 18.466], [2.877, 7.198, 22.619], [5.728, 8.946, 20.611], [7.447, 4.056, 15.288], [9.565, 0.2, 21.092], [6.98, 5.448, 22.195], [3.2, 8.949, 20.804], [0.436, 3.701, 22.563], [4.315, 7.201, 21.094], [5.687, 0.2, 22.567], [0.436, 0.199, 22.565], [9.955, 1.778, 16.888], [8.608, 0.236, 17.419], [7.131, 3.869, 18.184], [9.565, 7.199, 21.092], [2.119, 5.479, 16.61], [9.885, 8.992, 16.944], [1.819, 0.253, 18.684], [1.734, 1.58, 14.354], [7.397, 9.198, 16.972], [3.512, 7.32, 15.22], [2.904, 5.504, 14.621], [5.499, 7.913, 14.794], [1.223, 5.346, 13.632], [5.776, 2.706, 14.871], [8.022, 10.123, 12.369]]}, "structure_after_r2SCAN": {"cell_angstrom": [10.5, 10.5, 28.0], "elements": "O O O O Si O O Si O O O Si O O Si O O Si O O O O O O O O O O Si O Si O Si O O Si O Si O O O O Si O Si O O Si O O Si Si Si O O Si O O O O O Si Si O Si Si O Si Si Si O O O O O O O O O O O Hf Hf O Hf Hf O O O O O O O O O O O O O Hf O Hf O Hf O O O Hf O O O O Hf O O O O O Hf O Hf O Hf Hf Hf Hf Hf Hf Hf Hf O O O Hf Hf O O Hf O O O Hf O Hf O O O La O O Zr Zr O La O", "tags": "10111101010011110011001101001001100010001001010101010111000000010100100111211111222121211122212122222212121112221111221211211111212212222222111211111111111", "positions_angstrom": [[0.994, 1.836, 10.053], [8.316, 8.392, 5.558], [4.928, 6.079, 13.497], [1.386, 0.251, 12.414], [0.772, 3.278, 10.654], [9.116, 5.135, 12.596], [6.318, 6.711, 5.379], [3.846, 3.645, 10.338], [1.421, 1.264, 5.633], [6.171, 0.44, 10.697], [6.534, 1.057, 6.058], [5.37, 5.598, 6.071], [4.036, 9.721, 10.257], [4.41, 4.826, 9.38], [8.711, 8.91, 11.554], [0.547, 3.327, 12.274], [9.181, 1.003, 5.699], [1.27, 0.757, 8.93], [5.739, 9.423, 13.011], [6.372, 1.515, 13.094], [0.269, 9.429, 5.834], [5.67, 9.144, 5.866], [8.104, 7.566, 12.235], [3.242, 7.416, 9.19], [2.613, 5.385, 7.674], [6.739, 5.452, 11.558], [7.86, 4.992, 8.235], [8.038, 2.604, 7.416], [5.204, 5.754, 11.931], [3.978, 0.631, 5.834], [2.709, 4.539, 6.29], [8.938, 6.14, 10.186], [3.609, 8.194, 10.576], [3.137, 3.019, 6.587], [5.168, 0.045, 8.131], [8.206, 8.943, 8.458], [1.277, 9.897, 9.797], [0.126, 0.5, 6.217], [1.202, 4.577, 5.697], [2.591, 0.856, 8.003], [2.238, 3.944, 10.398], [9.595, 8.329, 7.879], [6.825, 8.054, 6.14], [4.69, 7.116, 11.19], [2.78, 1.459, 6.502], [4.257, 2.079, 9.961], [8.992, 4.563, 5.896], [8.235, 6.072, 11.652], [10.44, 6.802, 5.905], [4.447, 4.259, 11.772], [10.389, 5.257, 6.378], [1.22, 9.533, 11.41], [3.793, 6.082, 8.515], [10.295, 8.797, 11.652], [9.873, 3.787, 10.021], [6.544, 10.667, 12.289], [3.939, 5.173, 5.402], [8.042, 10.459, 7.892], [7.034, 8.044, 7.769], [0.086, 0.824, 7.829], [4.993, 6.322, 7.471], [9.786, 8.22, 6.264], [7.77, 4.099, 6.886], [8.17, 8.938, 10.033], [9.235, 4.966, 9.105], [4.895, 0.495, 9.709], [6.305, 4.276, 6.227], [5.329, 0.082, 6.508], [10.472, 4.588, 13.237], [7.97, 1.132, 6.781], [10.423, 5.112, 8.013], [2.349, 8.332, 11.572], [3.293, 3.972, 14.717], [9.769, 4.017, 18.368], [5.631, 7.587, 22.092], [9.727, 7.616, 18.447], [4.563, 4.092, 18.52], [4.679, 2.457, 16.579], [4.598, 0.487, 18.369], [4.818, 9.074, 16.336], [8.394, 2.336, 20.33], [1.674, 9.333, 21.718], [4.26, 0.584, 20.619], [7.374, 2.162, 16.364], [9.508, 4.086, 20.619], [5.854, 5.818, 18.073], [5.672, 5.831, 20.136], [10.28, 3.886, 14.656], [9.474, 5.906, 16.494], [7.048, 7.464, 17.985], [8.073, 7.582, 22.144], [2.821, 0.584, 22.143], [3.145, 5.834, 20.331], [3.29, 0.816, 14.792], [0.38, 7.586, 22.09], [1.766, 4.198, 18.206], [5.631, 4.083, 22.094], [0.424, 9.332, 20.133], [2.822, 4.083, 22.146], [1.673, 5.833, 21.718], [8.073, 0.583, 22.143], [6.926, 9.333, 21.72], [1.717, 7.474, 18.214], [1.674, 2.332, 21.719], [4.562, 5.813, 16.536], [0.422, 5.834, 20.132], [9.794, 0.571, 18.532], [0.7, 9.325, 18.028], [4.522, 7.639, 18.495], [3.144, 2.335, 20.33], [8.396, 9.333, 20.329], [8.393, 5.835, 20.328], [8.495, 7.751, 16.593], [7.111, 0.65, 18.411], [2.207, 9.352, 16.616], [7.118, 7.346, 15.151], [8.072, 4.085, 22.146], [5.672, 2.326, 20.136], [3.233, 7.615, 16.86], [0.421, 2.325, 20.134], [3.253, 4.071, 16.853], [2.102, 2.354, 16.545], [6.924, 2.332, 21.72], [5.972, 9.368, 18.018], [3.285, 0.618, 16.752], [0.453, 5.828, 17.962], [0.661, 2.35, 18.033], [8.728, 3.909, 16.164], [4.259, 4.085, 20.623], [6.077, 2.424, 18.012], [2.822, 7.583, 22.144], [5.672, 9.332, 20.136], [7.455, 4.355, 14.84], [9.51, 0.585, 20.617], [6.925, 5.834, 21.721], [3.144, 9.334, 20.329], [0.381, 4.086, 22.088], [4.26, 7.586, 20.62], [5.632, 0.585, 22.092], [0.381, 0.584, 22.09], [9.946, 2.049, 16.391], [8.545, 0.582, 16.956], [7.067, 4.273, 17.735], [9.51, 7.584, 20.617], [2.02, 5.86, 16.213], [9.852, 9.366, 16.475], [1.782, 0.613, 18.265], [1.422, 1.707, 14.167], [7.346, 9.544, 16.499], [3.431, 7.663, 14.773], [2.809, 5.836, 14.252], [5.475, 8.124, 14.486], [1.149, 5.699, 13.201], [5.683, 3.133, 14.396], [8.125, 10.211, 12.294]]}, "run_times": ["melt and quench of 2 cells with the learned potential PET-MAD, 64 runs (155 atoms): 3,767 to 5,596 s each on 4 vCPUs (AMD EPYC, Intel Xeon).", "r²SCAN relaxation, 128 runs (155 atoms): 109 to 782 s each on 16 vCPUs (AMD EPYC, Intel Xeon).", "HSE06 single point, 3 runs (155 atoms): 532 to 714 s each on 16 vCPUs (AMD EPYC, Intel Xeon)."]}